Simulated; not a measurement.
{"formula": "NaMn6(P3O10)(P2O7)2", "space_group": "P2_1/m", "property": "effective masses", "method": {"name": "r²SCAN+U without spin–orbit coupling or phonons, as the bare bands' conductivity masses, averaged over each edge's carriers at 300 K", "program": "The DFT code and BoltzTraP2 26.3.1"}, "notes": ["A carrier's mass is the harmonic mean over directions.", "The distance to the next band is the least at one k-point, among the states within 0.1 eV of the edge.", "The moments are held in their order, which a real crystal may have lost at 300 K. Another order, even of nearly the same energy, can halve or double a heavy mass.", "Values are capped at 50 mₑ. A heavier mass is only rough, and the interpolation's noise can make it far too light.", "These masses can depend strongly on the U, and with the same U two codes differed by a quarter in one of our tests. Real carriers in such a crystal may hop as small polarons, which are left out.", "Coordinates of k are in the reciprocal axes of the conventional cell.", "The remaining notes are on the crystal's structure and ground state.", "In our tests on oxides of divalent Mn or Ni, the gap in r²SCAN with a U was mostly too narrow, by up to 1.8 eV.", "r²SCAN+U can choose the wrong magnetic order, or give one to a crystal that really has none."], "caution": "Some of these results are doubtful; see the notes after them.", "structure": {"cell": {"a": 5.37, "b": 26.681, "c": 6.585, "beta": 107.34}, "sites": [["Na", "2e", 0.2301, 0.25, 0.4326], ["Mn", "4f", 0.1236, 0.6833, 0.2795], ["Mn", "4f", 0.1836, 0.5441, 0.6853], ["Mn", "4f", 0.2116, 0.0982, 0.0863], ["P", "2e", 0.4599, 0.25, 0.9132], ["P", "4f", 0.2463, 0.6679, 0.8064], ["P", "4f", 0.2884, 0.5245, 0.2048], ["P", "4f", 0.316, 0.1103, 0.6146], ["O", "2e", 0.1748, 0.25, 0.7871], ["O", "2e", 0.6464, 0.25, 0.781], ["O", "4f", 0.0673, 0.6651, 0.9473], ["O", "4f", 0.1187, 0.6943, 0.5989], ["O", "4f", 0.1265, 0.548, 0.9969], ["O", "4f", 0.1378, 0.5211, 0.367], ["O", "4f", 0.1422, 0.0956, 0.3943], ["O", "4f", 0.1545, 0.1224, 0.7651], ["O", "4f", 0.386, 0.6193, 0.7901], ["O", "4f", 0.4125, 0.0253, 0.1749], ["O", "4f", 0.4616, 0.0592, 0.7054], ["O", "4f", 0.4937, 0.6511, 0.3901], ["O", "4f", 0.4946, 0.7035, 0.9335]], "relaxed_in": "r²SCAN+U (U = 1.7 eV on Mn)", "starting_structure": "a measured one from the Crystallography Open Database"}, "values": {"electron_mass_mₑ": 0.51, "electron_masses_by_direction_mₑ": {"along a": 0.49, "normal to the ab plane": 0.51, "along b": 0.53}, "electron_density_of_states_mass_mₑ": 0.5, "effective_density_of_conduction_states_at_300_K_per_cm3": 9e+18, "conduction_bottom_at": "Γ", "distance_to_the_next_conduction_band_of_its_spin_eV": 0.0, "hole_mass_mₑ": 4.6, "hole_masses_by_direction_mₑ": {"at 8° from c": 1.9, "at 8° from the normal to the bc plane": 7.9, "along b": "over 50"}, "hole_density_of_states_mass_mₑ": 5.2, "effective_density_of_valence_states_at_300_K_per_cm3": 2.9e+20, "valence_top_at": "zone-boundary point k = (0, 0, 0.5)", "distance_to_the_next_valence_band_of_its_spin_eV": 0.0}, "ground_state": {"method": "r²SCAN+U", "program": "dft", "energy_above_hull_meV_per_atom": 0, "magnetic_order": "antiferromagnetic", "kind_of_order_is_decided_in_this_method": false}, "notes_on_the_results": {"notes": ["Holes, whose edge lies at the zone-boundary point k = (0, 0, 0.5): 1.88 mₑ at 8° from c, 7.89 at 8° from the normal to the bc plane and 35000 along b, with a harmonic mean of 4.56. Their density-of-states mass, with all bands and valleys, is 5.15 mₑ. Two bands of one spin meet at the edge, to within 5 meV.", "The remaining notes are on the crystal's structure and ground state.", "The magnetic order is undecided, since the lowest states are too close to rank with confidence.", "The gap depends on the order: in r²SCAN+U and on the same k-points, another state, with a net moment of 5.0 μB per formula unit, has a gap that is 0.16 eV narrower."], "on_the_method": {"known_error": "We have no test on magnets or on bands as narrow as its holes', whose masses depend strongly on the functional and the U, and whose real carriers often hop as small polarons."}}, "run_times": {"this_property": ["r²SCAN+U single point with band energies, 8 runs (76 atoms, 48 k-points, spin-polarised): from 3.4 min (bands at 31 k-points) to 13 min (bands at 160 k-points) on 16 vCPUs, summing to 69 min.", "BoltzTraP2, band interpolation and Boltzmann transport (76 atoms, 20 bands, 409 irreducible k-points): 12 s on 4 vCPUs (Intel Xeon).", "Together these used 18 vCPU-hours."]}}